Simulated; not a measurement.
{"formula": "LaYTe2", "space_group": "R3m", "property": "plasma frequency and Fermi velocity", "method": {"name": "r²SCAN+rVV10", "program": "The DFT code and BoltzTraP2 26.3.1", "known_error": "In our tests on 28 metals, its plasma frequencies missed the measured ones by 13% in the median and were mostly too high, most of all in the magnets Fe and FeSn, at 1.7 and 2.6 times the measured."}, "notes": ["BoltzTraP2 interpolated the bands from 169 irreducible k-points. The sums over the Fermi surface are at 300 K, without spin–orbit coupling. The plasma frequency is Drude's, unscreened. All electrons are taken to have one mean free path λ, which isn't calculated. Correlations that make electrons heavier are left out."], "caution": "The crystal's structure or ground state is in some doubt; see the notes after the results.", "values": {"plasma_frequency_eV": 2.02, "rms_fermi_velocity_1e5_m_per_s": 3.68, "resistivity_times_mean_free_path_1e-16_ohm_m2": 47.1, "lowest_plasma_frequency_eV": 1.64, "highest_plasma_frequency_eV": 2.18, "resistivity_times_mean_free_path_along_best_axis_1e-16_ohm_m2": 42.4, "resistivity_times_mean_free_path_along_worst_axis_1e-16_ohm_m2": 60.4}, "structure": {"cell": {"a": 4.299, "c": 23.63}, "sites": [["La", "3a", 0, 0, 0], ["Y", "3a", 0, 0, 0.1756], ["Te", "3a", 0, 0, 0.4248], ["Te", "3a", 0, 0, 0.5839]], "relaxed_in": "r²SCAN+rVV10", "starting_structure": "a calculated one from the Alexandria database"}, "ground_state": {"method": "r²SCAN+rVV10", "program": "dft", "energy_above_hull_meV_per_atom": 54, "magnetic_order": "none"}, "notes_on_the_results": {"notes": ["The plasma frequency is 2.18 eV in the ab plane and 1.64 along c, with a root mean square of 2.02. On their own k-mesh, these sums have 0.36 states per eV and atom at the Fermi level.", "The resistivity times λ is 42.4 × 10⁻¹⁶ Ω m² in the ab plane and 60.4 along c, with a harmonic mean of 47.1.", "The remaining notes are on the crystal's structure and ground state.", "Another structure of this formula, one from Alexandria in space group R-3m, lies 43 meV per atom below the crystal."]}, "run_times": {"this_property": ["r²SCAN+rVV10 single point with band energies, 2 runs (4 atoms, 392 k-points): 7 s (bands at 66 k-points) and 10 s (bands at 169 k-points) on 4 vCPUs (AMD EPYC).", "r²SCAN+rVV10 single point with band energies (4 atoms, 392 k-points, bands at 320 k-points): 13 s on 16 vCPUs (Intel Xeon).", "BoltzTraP2, band interpolation and Boltzmann transport, 2 runs (4 atoms, 3 bands): 3 s (66 irreducible k-points) and 3 s (169 irreducible k-points) on 4 vCPUs (AMD EPYC).", "Together these used 5.0 vCPU-minutes."]}}